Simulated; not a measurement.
{"formula": "SrCuRuO5", "space_group": "C2/c", "property": "Mössbauer parameters", "of": {"nucleus": "99Ru"}, "method": {"name": "r²SCAN", "program": "dft", "known_error": "In our tests its isomer shifts missed 11 measured ones by 0.06 mm/s on average, of a range of 1.9."}, "notes": ["The parameters are for atoms at rest. Velocities are for the γ ray of 89.4 keV. They are calculated without the U, on the structure and in the magnetic order that r²SCAN+U gave. The coupling is eQVzz, for the excited level's tabulated quadrupole moment Q of +231 mb (Stone, IAEA, INDC(NDS)-0833, 2021).", "The hyperfine field rests on the calculated magnetic order, leaves out its orbital and dipolar parts, which can be as large, and isn't given as a value. In our tests on two oxides, with parallel spins, it was 0.9 and 2.9 times the measured one.", "The isomer shift is against Ru metal, from the density at the nucleus by a straight line that is fitted to the measured shifts of 11 sites. Four of those are complex ions, which we calculated in salts of our own choice. We haven't compared this nucleus's calculated couplings with measured ones.", "The gradients are those of the magnetic state, whose order, uneven filling of the orbitals or slight distortion can give a site a gradient or an asymmetry that the structure's symmetry forbids.", "The gradient at Ru depends on how its open d shell is filled, which spin–orbit coupling, left out here, can change. In our tests on four salts of Fe with nearly degenerate d orbitals, the splittings were mostly 1.6 to 3 times too large.", "The remaining notes are on the crystal's structure and ground state.", "r²SCAN+U can choose the wrong magnetic order, or give one to a crystal that really has none."], "caution": "The crystal's structure or ground state is in some doubt; see the notes after the results.", "values": {"sites": {"Ru": {"isomer_shift_mm_per_s": 0.25, "quadrupole_coupling_mm_per_s": -0.29, "Vzz_1e21_V_per_m2": -3.78, "asymmetry": 0.72, "Vzz_axis": "at 70° to its shortest bond (to O)", "contact_hyperfine_field_T": null}}}, "structure": {"cell": {"a": 6.224, "b": 9.388, "c": 7.244, "beta": 108.33}, "sites": [["Sr", "4e", 0, 0.3342, 0.25], ["Cu", "4e", 0, 0.6817, 0.25], ["Ru", "4a", 0, 0, 0], ["O", "4e", 0, 0.0652, 0.25], ["O", "8f", 0.0794, 0.1908, 0.5847], ["O", "8f", 0.1897, 0.4514, 0.9405]], "relaxed_in": "r²SCAN+U (U = 3 eV on Cu)", "starting_structure": "a calculated one from the Alexandria database"}, "ground_state": {"method": "r²SCAN+U", "program": "dft", "energy_above_hull_meV_per_atom": 95, "magnetic_order": "ferrimagnetic"}, "notes_on_the_results": {"notes": ["At Ru the calculation gives a contact hyperfine field of −31.7 T, counted as positive along the crystal's net spin moment.", "By Löwdin's projections, Ru's d orbitals hold 5.92 electrons, and dxy + dx²−y² − (dxz + dyz)/2 − dz² is −0.03, with z along the axis of Vzz. These counts move charge from anions to cations, so they compare only between sites with like neighbours, and to about 0.03 electron. A positive imbalance makes Vzz more positive, but uneven p orbitals, which aren't counted, often outweigh it.", "The remaining notes are on the crystal's structure and ground state.", "The electrons with a U may settle in several states, and this is the lowest that a search found in this cell.", "The crystal comes out as a metal with its U, which suits insulators: a U favours moments, and an order of charges or orbitals that would open a gap can be missed.", "The ground state leaves out spin–orbit coupling, which is strong on Ru, and can change or remove the moments, and with them the order and any gap."]}, "run_times": {"this_property": ["r²SCAN single point (16 atoms, 48 k-points, spin-polarised): 70 s on 4 vCPUs (Intel Xeon).", "r²SCAN single point, 2 runs (16 atoms, 512 k-points, spin-polarised): 72 to 86 s each on 16 vCPUs (AMD EPYC).", "r²SCAN single point with electric field gradients, 2 runs (16 atoms, spin-polarised): 70 s (512 k-points) and 1.9 min (960 k-points) on 16 vCPUs (AMD EPYC).", "Together these used 95 vCPU-minutes."]}}